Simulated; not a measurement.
{"formula": "AlWO4", "space_group": "P2_1/c", "property": "infrared spectrum", "method": {"name": "r²SCAN+U (U = 3 eV on W), from the harmonic vibrations at Γ and the Born charges, with those charges from Berry phases, and with the electronic permittivity in HSE06", "program": "dft", "known_error": "In our tests of r²SCAN on 200 measured infrared and Raman lines of 41 crystals, half of the frequencies were within 1.6% and nine in ten within 7%, soft ones worst, but no intensity was compared with a measurement; none of those tests was on a magnet."}, "notes": ["In our tests HSE06's electronic permittivity was 5% below the measured one in MnO, and 7 to 25% below PBEsol+U's in four oxides.", "By symmetry, the optical modes are 6Ag + 6Bg, seen in Raman spectra alone; and 11Au + 10Bu, seen in infrared spectra alone.", "Only a few kinds of bond are examined in naming a mode's motion, so it may also stretch others.", "The lines are at their harmonic, transverse frequencies. Stability away from Γ wasn't calculated. Intensities are areas, averaged over directions and for a mole of the formula as it's written. A relative one has the largest as 100, and is null where symmetry forbids the line. Brackets give the direction of the field that is absorbed. Only the main shares of the kinetic energy are given.", "The values leave out spin–orbit coupling.", "The remaining notes are on the crystal's structure and ground state.", "The gap in r²SCAN+U may be too narrow, but a U on Mo or W can also open a gap in a crystal that is really a metal.", "The magnetic orders were compared without spin–orbit coupling, which is strong on W, and can change which is lowest.", "r²SCAN+U can choose the wrong magnetic order, or give one to a crystal that really has none.", "A U can give moments to a compound with one d electron that really has none, as it does the metal SrVO₃, and VO₂, whose ions really pair."], "caution": "The crystal's structure or ground state is in some doubt; see the notes after the results.", "values": {"infrared_active_lines": 21, "strongest_line_cm-1": 431, "its_intensity_km_per_mol": 1327, "total_intensity_km_per_mol": 8042, "highest_polar_longitudinal_frequency_cm-1": 819, "lines": [{"frequency_cm-1": 118, "symmetry": "Au (∥ b)", "relative_intensity": 6, "raman_active": false, "kinetic_energy": "W 83%"}, {"frequency_cm-1": 151, "symmetry": "Bu (⊥ b)", "relative_intensity": 26, "raman_active": false, "kinetic_energy": "W 58%, O 25%, Al 17%"}, {"frequency_cm-1": 162, "symmetry": "Au (∥ b)", "relative_intensity": 10, "raman_active": false, "kinetic_energy": "W 62%, O 23%"}, {"frequency_cm-1": 169, "symmetry": "Ag", "relative_intensity": null, "raman_active": true, "kinetic_energy": "O 100%"}, {"frequency_cm-1": 181, "symmetry": "Bu (⊥ b)", "relative_intensity": 9, "raman_active": false, "kinetic_energy": "W 55%, O 23%, Al 22%"}, {"frequency_cm-1": 203, "symmetry": "Au (∥ b)", "relative_intensity": 21, "raman_active": false, "kinetic_energy": "W 50%, O 30%, Al 21%"}, {"frequency_cm-1": 266, "symmetry": "Bu (⊥ b)", "relative_intensity": 31, "raman_active": false, "kinetic_energy": "O 81%, Al 17%"}, {"frequency_cm-1": 297, "symmetry": "Ag", "relative_intensity": null, "raman_active": true, "kinetic_energy": "O 100%"}, {"frequency_cm-1": 301, "symmetry": "Au (∥ b)", "relative_intensity": 23, "raman_active": false, "kinetic_energy": "O 79%, Al 18%"}, {"frequency_cm-1": 333, "symmetry": "Bg", "relative_intensity": null, "raman_active": true, "kinetic_energy": "O 100%"}, {"frequency_cm-1": 345, "symmetry": "Au (∥ b)", "relative_intensity": 54, "raman_active": false, "kinetic_energy": "Al 55%, O 41%", "motion": "stretches Al–O"}, {"frequency_cm-1": 347, "symmetry": "Bu (⊥ b)", "relative_intensity": 56, "raman_active": false, "kinetic_energy": "Al 45%, O 41%", "motion": "stretches Al–O"}, {"frequency_cm-1": 382, "symmetry": "Au (∥ b)", "relative_intensity": 2, "raman_active": false, "kinetic_energy": "Al 68%, O 30%", "motion": "stretches Al–O"}, {"frequency_cm-1": 384, "symmetry": "Bu (⊥ b)", "relative_intensity": 30, "raman_active": false, "kinetic_energy": "Al 57%, O 39%"}, {"frequency_cm-1": 431, "symmetry": "Bu (⊥ b)", "relative_intensity": 100, "raman_active": false, "kinetic_energy": "O 66%, W 19%", "motion": "stretches W–O"}, {"frequency_cm-1": 441, "symmetry": "Ag", "relative_intensity": null, "raman_active": true, "kinetic_energy": "O 100%", "motion": "stretches Al–O"}, {"frequency_cm-1": 458, "symmetry": "Bg", "relative_intensity": null, "raman_active": true, "kinetic_energy": "O 100%"}, {"frequency_cm-1": 461, "symmetry": "Au (∥ b)", "relative_intensity": 2, "raman_active": false, "kinetic_energy": "Al 62%, O 21%, W 16%"}, {"frequency_cm-1": 475, "symmetry": "Bg", "relative_intensity": null, "raman_active": true, "kinetic_energy": "O 100%", "motion": "stretches Al–O"}, {"frequency_cm-1": 476, "symmetry": "Bu (⊥ b)", "relative_intensity": 27, "raman_active": false, "kinetic_energy": "Al 55%, O 40%", "motion": "stretches Al–O"}, {"frequency_cm-1": 531, "symmetry": "Bu (⊥ b)", "relative_intensity": 39, "raman_active": false, "kinetic_energy": "O 58%, Al 39%", "motion": "stretches Al–O"}, {"frequency_cm-1": 534, "symmetry": "Ag", "relative_intensity": null, "raman_active": true, "kinetic_energy": "O 100%", "motion": "stretches W–O and Al–O"}, {"frequency_cm-1": 535, "symmetry": "Au (∥ b)", "relative_intensity": 14, "raman_active": false, "kinetic_energy": "O 77%, Al 22%", "motion": "stretches Al–O"}, {"frequency_cm-1": 557, "symmetry": "Au (∥ b)", "relative_intensity": 26, "raman_active": false, "kinetic_energy": "O 92%", "motion": "stretches W–O and Al–O"}, {"frequency_cm-1": 572, "symmetry": "Bg", "relative_intensity": null, "raman_active": true, "kinetic_energy": "O 100%", "motion": "stretches W–O"}, {"frequency_cm-1": 600, "symmetry": "Bu (⊥ b)", "relative_intensity": 72, "raman_active": false, "kinetic_energy": "O 83%", "motion": "stretches W–O and Al–O"}, {"frequency_cm-1": 639, "symmetry": "Au (∥ b)", "relative_intensity": 22, "raman_active": false, "kinetic_energy": "O 79%", "motion": "stretches W–O"}, {"frequency_cm-1": 646, "symmetry": "Bg", "relative_intensity": null, "raman_active": true, "kinetic_energy": "O 100%", "motion": "stretches Al–O and W–O"}, {"frequency_cm-1": 664, "symmetry": "Au (∥ b)", "relative_intensity": 26, "raman_active": false, "kinetic_energy": "O 97%", "motion": "stretches W–O and Al–O"}, {"frequency_cm-1": 665, "symmetry": "Ag", "relative_intensity": null, "raman_active": true, "kinetic_energy": "O 100%", "motion": "stretches W–O"}, {"frequency_cm-1": 669, "symmetry": "Bu (⊥ b)", "relative_intensity": 12, "raman_active": false, "kinetic_energy": "O 96%", "motion": "stretches W–O and Al–O"}, {"frequency_cm-1": 731, "symmetry": "Ag", "relative_intensity": null, "raman_active": true, "kinetic_energy": "O 100%", "motion": "stretches W–O"}, {"frequency_cm-1": 885, "symmetry": "Bg", "relative_intensity": null, "raman_active": true, "kinetic_energy": "O 100%", "motion": "stretches W–O"}]}, "structure": {"cell": {"a": 5.405, "b": 4.499, "c": 5.431, "beta": 112.84}, "sites": [["Al", "2a", 0, 0, 0], ["W", "2d", 0.5, 0, 0.5], ["O", "4e", 0.1468, 0.197, 0.3392], ["O", "4e", 0.3404, 0.6929, 0.64]], "relaxed_in": "r²SCAN+U (U = 3 eV on W)", "starting_structure": "a calculated one from the Alexandria database"}, "ground_state": {"method": "r²SCAN+U", "program": "dft", "energy_above_hull_meV_per_atom": 51, "magnetic_order": "antiferromagnetic"}, "notes_on_the_results": {"notes": ["The Born charges, as means over directions and each element's atoms, are 3.46 for Al, 6.63 for W and −2.52 for O. A line's dipole needn't follow from the mean Born charges, since their principal values run from 2.53 to 4.36 for Al, from 5.31 to 8.02 for W and from −5.02 to −1.33 for O.", "The remaining notes are on the crystal's structure and ground state.", "The crystal lies 51 meV per atom above another structure of this formula, a measured one (COD 1544388) in space group C2/m."]}, "run_times": {"this_property": ["r²SCAN+U finite-difference Γ-point phonons with their ground state (24 atoms, 105 k-points, spin-polarised): 9.4 min on 16 vCPUs (AMD EPYC).", "r²SCAN+U single point with Berry-phase polarisation, 19 runs (24 atoms, 252 k-points, spin-polarised): 20 s to 1.7 min each on 16 vCPUs (AMD EPYC), summing to 23 min.", "HSE06 single point (24 atoms, 36 k-points, spin-polarised): 7.5 min on 16 vCPUs (AMD EPYC).", "HSE06 DFPT permittivity and Born charges with their ground state (24 atoms, 36 k-points, further k-points of its own for the field's response, spin-polarised): 23 min on 32 vCPUs (AMD EPYC).", "Together these used 23 vCPU-hours."]}}